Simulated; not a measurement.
{"formula": "RbPbSnBr5", "space_group": "C2/c", "property": "relaxed structure and formation energy", "method": {"name": "r²SCAN+rVV10", "program": "dft"}, "notes": ["A learned potential took the relaxation's first steps, and DFT finished it. No distortion of lower symmetry was looked for, except any that an order of spins or orbitals brings, so the crystal may be unstable against one.", "The values with spin–orbit coupling rest on a further run, with no atom moved. All the others leave it out. In our tests on four compounds of Pb, formation energies lay 0.12 eV per atom below measured enthalpies on average without the coupling, and 0.03 below with it.", "The hull is built from a list of measured and predicted phases of these elements, in the same method. Most of those were relaxed by a learned potential and then loosely by DFT, which in a few left the potential's cell as it was.", "Without spin–orbit coupling, which lowers free atoms of Tl, Pb, Bi and Po, the cohesive energy is too high.", "A label such as Br1 counts that element's sites, in the structure's order.", "The formation energy is relative to bcc Rb, fcc Pb, grey Sn and solid Br₂.", "Our list of phases has no other structure of this formula, so none was compared.", "Without spin–orbit coupling, the gap in r²SCAN+rVV10 of a halide of Tl or Pb is typically about 10% too narrow.", "With spin–orbit coupling a gap in r²SCAN+rVV10 is usually too narrow, so it needn't be nearer the real one than the gap without."], "structure": {"cell": {"a": 10.768, "b": 11.817, "c": 10.433, "beta": 113.21}, "sites": [["Rb", "4e", 0, 0.0932, 0.25], ["Pb", "4c", 0.25, 0.25, 0], ["Sn", "4e", 0, 0.5075, 0.25], ["Br", "4e", 0, 0.8048, 0.25], ["Br", "8f", 0.0199, 0.3415, 0.0739], ["Br", "8f", 0.2068, 0.0129, 0.0861]], "relaxed_in": "r²SCAN+rVV10", "before_relaxation": {"source": "a calculated one from the Alexandria database", "space_group": "C2/c", "cell": {"a": 10.927, "b": 12.084, "c": 11.087, "beta": 113.84}, "sites": [["Rb", "4e", 0, 0.0808, 0.25], ["Pb", "4c", 0.25, 0.25, 0], ["Sn", "4e", 0, 0.4965, 0.25], ["Br", "4e", 0, 0.7862, 0.25], ["Br", "8f", 0.0306, 0.3343, 0.0864], ["Br", "8f", 0.2083, 0.017, 0.0812]]}}, "values": {"formation_energy_eV_per_atom": -1.162, "energy_above_hull_meV_per_atom": 81, "cohesive_energy_eV_per_atom": 3.01, "band_gap_eV": 2.72, "gap_is_direct": false, "least_direct_gap_eV": 2.96, "density_g_per_cm3": 4.41, "volume_Å3_per_atom": 38.13, "magnetic_order": "none", "formation_energy_with_spin_orbit_eV_per_atom": -1.123, "band_gap_with_spin_orbit_eV": 2.21, "least_direct_gap_with_spin_orbit_eV": 2.38, "dimensions_of_bonding": 3, "is_polar": false, "nearest_neighbours_Å": {"Sn–Br": 2.75, "Pb–Br": 2.99, "Rb–Br": 3.41}, "neighbours": {"Rb": "7 Br at 3.41 to 3.56 Å", "Pb": "6 Br (2 at 2.99, 2 at 3.03 and 2 at 3.07 Å) [PbBr₆ octahedron, angles 76 to 104°]", "Sn": "4 Br (2 at 2.75 and 2 at 2.94 Å) [SnBr₄, with angles of 89, 93 and 178°; 1 more Br at 3.51 Å]", "Br1": "2 Pb at 2.99 Å (155° apart) and 1 Rb at 3.41 Å", "Br2": "1 Sn at 2.75 Å, 1 Pb at 3.07 Å (Sn–Br–Pb 135°) and 1 Rb at 3.51 Å", "Br3": "1 Sn at 2.94 Å, 1 Pb at 3.03 Å (Sn–Br–Pb 86°) and 2 Rb at 3.43 and 3.56 Å"}, "lowest_mixture_of_other_formulas": [{"formula": "RbPb2Br5", "space_group": "I4/mcm", "share_of_atoms": 0.5, "formation_energy_eV_per_atom": -1.324, "structure_is_from": "the Materials Project"}, {"formula": "RbSn2Br5", "space_group": "I4/mcm", "share_of_atoms": 0.5, "formation_energy_eV_per_atom": -1.161, "structure_is_from": "the Materials Project"}], "energy_above_that_mixture_meV_per_atom": 81}, "notes_on_the_results": {"notes": ["Through its 6 Br, Pb shares corners with 2 Pb (Pb–Br–Pb 155°) and 4 Sn. Through its 4 Br, Sn shares corners with 4 Pb. That count leaves out Rb.", "No moments survive from a start with parallel spins.", "The band gap is indirect, from a point near k = (0.85, 0.04, −0.57) to Γ. The least direct gap lies at the zone-boundary point k = (0, 1, 0). Here k is in the reciprocal axes of the conventional cell."], "on_the_method": {"known_error": "On compounds with a large volume per atom in our tests, it missed measured formation enthalpies by 0.06 eV per atom and volumes by 1.7% on average. Its competing phases and elements may have used any of our builds. Put on one zero, their energies agreed within 0.13 meV per atom in nine of ten, but about one magnetic run in fifty ended in another state."}}, "run_times": {"relaxation_and_ground_state": ["The learned potential PET-MAD, first guess at the structure, which DFT may not use (16 atoms): 14 s on 4 vCPUs (Intel Xeon).", "r²SCAN+rVV10 single point (16 atoms, 18 k-points, spin-polarised): 10 s on 16 vCPUs (Intel Xeon).", "r²SCAN+rVV10 single point (16 atoms, 12 k-points): 9 s on 4 vCPUs (Intel Xeon).", "r²SCAN+rVV10 relaxation, 2 runs (16 atoms): 14 s (18 k-points, 8 steps) and 59 s (96 k-points, 4 steps) on 16 vCPUs (Intel Xeon).", "r²SCAN+rVV10 single point with band energies, 3 runs (16 atoms, 18 k-points): from 10 s to 14 s (both of those: bands at 27 k-points) on 16 vCPUs (Intel Xeon), summing to 38 s.", "r²SCAN+rVV10+SOC single point with band energies, 2 runs (16 atoms, 12 k-points): 17 s (with a search for the band edges over many further k-points) and 19 s (bands at 12 k-points) on 16 vCPUs (Intel Xeon).", "Together these used 43 vCPU-minutes."]}}